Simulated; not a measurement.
{"formula": "Ca3SiO4Cl2", "space_group": "P2_1/c", "property": "spin–orbit splittings at the band edges", "method": {"name": "r²SCAN with spin–orbit coupling", "program": "dft", "known_error": "In our tests on 11 semiconductors with no atom heavier than tellurium, r²SCAN's split-off energies were typically 5% under the measured ones (in Carrier and Wei, arXiv:cond-mat/0403409), while its gaps are usually too narrow, and its spin splittings have had only one test against measurement (Sakano et al., arXiv:1205.3005)."}, "notes": ["The bands, and so the gap, were made self-consistent with spin–orbit coupling, with no atom moved.", "The crystal has an inversion, which with time reversal keeps every level twofold, so no band's spins are split.", "Coordinates of k are in the reciprocal axes of the conventional cell.", "The remaining notes are on the crystal's structure and ground state.", "A real form can lie above another if it is made at high pressure or temperature. DFT can also misrank two forms, as r²SCAN puts rutile above anatase, and hcp Co above bcc.", "The gap in r²SCAN is typically 20 to 30% too narrow, by our tests."], "caution": "The crystal's structure or ground state is in some doubt; see the notes after the results.", "values": {"r²SCAN_gap_without_the_coupling_eV": 5.45, "r²SCAN_gap_with_the_coupling_eV": 5.44, "valence_top_at": "near k = (0.5, 0.29, 0)", "conduction_bottom_at": "Γ", "valence_spin_splitting_meV": 0, "valence_spin_splitting_coefficient_α_eV_Å": 0, "conduction_spin_splitting_meV": 0, "conduction_spin_splitting_coefficient_α_eV_Å": 0}, "structure": {"cell": {"a": 5.892, "b": 10.183, "c": 10.95, "beta": 90}, "sites": [["Ca", "4e", 0.0682, 0.2082, 0.1195], ["Ca", "4e", 0.2521, 0.554, 0.1188], ["Ca", "4e", 0.4317, 0.6141, 0.6242], ["Si", "4e", 0.4316, 0.7396, 0.3707], ["O", "4e", 0.266, 0.7256, 0.9857], ["O", "4e", 0.2653, 0.7151, 0.2547], ["O", "4e", 0.3887, 0.1481, 0.6717], ["O", "4e", 0.4218, 0.1114, 0.0855], ["Cl", "4e", 0.0484, 0.0543, 0.8553], ["Cl", "4e", 0.2252, 0.1043, 0.3994]], "relaxed_in": "r²SCAN", "starting_structure": "a measured one from the Crystallography Open Database"}, "ground_state": {"method": "r²SCAN", "program": "dft", "energy_above_hull_meV_per_atom": 9, "magnetic_order": "none"}, "notes_on_the_results": {"notes": ["Without the coupling, neither edge is a threefold level that lies clear of the other bands, so no split-off energy is given.", "The remaining notes are on the crystal's structure and ground state.", "The crystal lies 9 meV per atom above another structure of this formula, a measured one (COD 2106044) in space group P2_1/c too but with its atoms arranged differently."]}, "run_times": {"this_property": ["r²SCAN+SOC single point with band energies (40 atoms, 16 k-points, with a search for the band edges over many further k-points): 59 s on 16 vCPUs (AMD EPYC)."]}}